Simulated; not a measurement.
{"material": "amorphous Ta₇₉Ti₁₁Lu₁₀ oxide", "family": "amorphous high-κ oxides", "design": {"base": "Ta", "second": "Ti", "second_percent": 11, "third": "Lu", "third_percent": 10, "fourth": null, "fourth_percent": 0, "nitrogen": 0}, "nominal_atomic_percent": {"Lu": 2.99, "O": 70.1, "Ta": 23.62, "Ti": 3.29}, "method": "One cell of this glass, which learned potentials quenched from the melt and DFT then relaxed. One cell's values scatter about the glass's. Springs kept the hot anions from pairing. So fast a quench leaves more disorder than a real glass has, and the composition may really crystallise or unmix. VASP then calculated the cells in r²SCAN+rVV10 at one k-point, without spin. A cell counts as relaxed if no force is over 0.15 eV/Å. A learned potential proposes how the ions follow a strain or a field, and directions in which it slides are pinned. That can leave one cell's modulus a fifth too high. The moduli are Voigt's averages, an upper bound. Neighbours are counted within 1.32 times the cation's usual distance to its three nearest anions, and their means are over the cations. The mean bond length averages each kind of bond's median. The formation energy is from the elements' crystals and molecules, whose runs had their own cutoff and k-meshes, with no correction. The electrons' responses are plain r²SCAN's. The spectrum is of independent electrons on a finer mesh, with the empty bands raised by HSE06's shift. Tauc's line is fitted where α is 30,000 to 200,000 per cm, and no gap is given where it ends well below the cells' lowest transitions. The index is at 633 nm, from ε∞ in a finite field, with that spectrum's dispersion.", "check_against_measurements": {"summary": "Against measurements on dense films and bulk glasses of oxides and oxynitrides, this method's mean error, and its root-mean-square error in a change, were: density 1% low and 5% (45 cases); Young's modulus 18% low and 21% (29 cases); index 1% high and 3% (34 cases); dielectric constant κ 3% low and 37% (76 cases); Tauc gap 13% low and 23% (31 cases, and 1 with no value). Over amorphous materials of all sorts, they were 1% high and 2% for 50 bond lengths, and 1% high and 13% for 53 coordination numbers. No formation energy or thermal conductivity was compared.", "properties": {"density": {"bar": "met", "least_change_taken_as_resolved": "12%"}, "Young's modulus": {"bar": "missed, with an error in a change of 21% (23% among films), against a bar of 11% and 64% for predicting no change", "least_change_taken_as_resolved": "26%"}, "refractive index": {"bar": "missed, with an error in a change of 4.1% among films, against a bar of 3.5% and 19% for predicting no change", "least_change_taken_as_resolved": "7%"}, "dielectric constant κ": {"bar": "missed, with an error in a change of 37% (45% among films), against a bar of 15% and 90% for predicting no change", "least_change_taken_as_resolved": "57%"}, "Tauc gap": {"bar": "missed, with an error in a change of 23%, against a bar of 9% and 39% for predicting no change", "least_change_taken_as_resolved": "26%"}, "mean bond length": {"bar": "missed, with an error in a change of 2.7% among films, against a bar of 2% and 22% for predicting no change", "least_change_taken_as_resolved": "4%"}, "mean coordination number": {"bar": "missed, with an error in a change of 13% (15% among films), against a bar of 10% and 69% for predicting no change", "least_change_taken_as_resolved": "17%"}}}, "atoms_in_the_cell": {"Lu": 3, "O": 68, "Ta": 23, "Ti": 3}, "density_g_per_cm3": 7.546, "mean_coordination": 5.828, "mean_bond_length_angstrom": 2.003, "formation_energy_ev_per_atom": -3.127, "static_dielectric_constant": 23.66, "refractive_index": 2.136, "tauc_gap_ev": 4.548, "electronic_dielectric_constant": 4.372, "hse06_gap_between_levels_at_gamma_ev": 4.345, "failures": ["It gave no elastic constants. They came out unstable, which this method's noise can cause."], "structure_from_the_learned_potential": {"cubic_cell_side_angstrom": 10.98, "positions_angstrom": {"Lu": [[9.564, 4.601, 7.361], [4.674, 9.095, 7.877], [8.334, 9.566, 3.542]], "O": [[10.387, 2.624, 7.297], [1.481, 8.557, 1.123], [6.458, 2.091, 5.398], [7.936, 7.391, 10.731], [0.309, 1.419, 9.811], [8.328, 5.161, 9.108], [7.815, 3.755, 4.121], [10.015, 0.387, 0.958], [10.881, 5.858, 8.757], [8.09, 0.802, 7.739], [7.55, 3.403, 7.273], [3.663, 10.624, 2.889], [8.445, 9.405, 6.006], [7.788, 1.773, 2.014], [2.909, 5.148, 8.529], [10.076, 10.472, 7.722], [8.061, 5.631, 6.195], [1.034, 10.308, 3.009], [7.55, 5.62, 2.244], [10.161, 5.455, 0.562], [6.544, 9.274, 9.404], [0.586, 1.978, 2.531], [0.384, 7.89, 6.859], [1.113, 9.963, 10.185], [0.477, 4.093, 4.121], [3.177, 2.339, 9.387], [8.549, 7.948, 7.936], [0.395, 5.275, 6.435], [5.552, 3.732, 2.598], [3.109, 4.847, 4.085], [2.408, 3.269, 6.707], [7.544, 7.656, 4.272], [6.41, 10.392, 3.271], [4.385, 8.943, 0.734], [8.686, 2.463, 9.523], [6.023, 7.727, 6.823], [4.579, 7.661, 9.535], [3.898, 4.283, 0.326], [1.765, 4.656, 1.755], [2.671, 6.714, 10.898], [10.88, 6.563, 2.887], [1.734, 0.682, 7.867], [8.949, 10.209, 9.857], [0.908, 10.507, 5.715], [2.357, 0.772, 0.723], [7.015, 3.769, 0.252], [3.316, 2.486, 2.493], [9.517, 3.548, 2.17], [10.307, 8.722, 4.357], [5.869, 5.66, 4.708], [5.668, 6.212, 0.161], [10.481, 7.978, 10.184], [4.266, 1.447, 7.009], [2.153, 7.694, 3.719], [2.242, 7.916, 8.708], [3.461, 10.224, 9.516], [5.008, 3.958, 6.465], [4.838, 8.136, 4.03], [6.215, 10.444, 7.199], [4.429, 6.191, 2.588], [3.49, 9.836, 6.291], [6.504, 8.248, 1.833], [2.39, 1.385, 4.617], [9.856, 8.925, 1.761], [9.388, 0.434, 3.824], [2.626, 6.249, 6.066], [5.329, 4.596, 8.973], [5.83, 2.254, 8.762]], "Ta": [[7.379, 3.58, 2.21], [9.93, 1.375, 8.511], [3.696, 4.232, 2.214], [1.774, 4.463, 5.421], [6.115, 8.011, 10.877], [10.547, 9.391, 6.157], [10.366, 9.702, 0.029], [3.979, 3.365, 7.95], [9.473, 6.414, 10.168], [4.078, 5.715, 10.12], [2.206, 0.892, 2.721], [2.183, 0.771, 9.827], [7.998, 9.762, 8.144], [7.149, 3.619, 9.42], [9.73, 1.511, 2.395], [2.732, 8.638, 10.608], [0.582, 8.491, 2.826], [6.332, 6.667, 3.12], [6.325, 1.386, 7.071], [6.753, 4.152, 5.604], [1.444, 6.543, 7.747], [0.039, 4.829, 2.331], [2.63, 0.462, 6.257]], "Ti": [[7.597, 7.488, 6.211], [5.034, 9.508, 2.712], [3.555, 6.818, 4.282]]}}, "structure_relaxed_by_dft": {"cubic_cell_side_angstrom": 10.921, "positions_angstrom": {"Lu": [[9.531, 4.498, 7.307], [4.626, 9.097, 7.816], [8.26, 9.471, 3.484]], "O": [[10.387, 2.531, 7.152], [1.346, 8.55, 1.054], [6.379, 2.079, 5.307], [7.91, 7.406, 10.703], [0.349, 1.538, 9.826], [8.226, 5.183, 9.001], [7.84, 3.72, 4.094], [9.984, 0.355, 0.92], [10.819, 5.778, 8.67], [8.082, 0.802, 7.724], [7.487, 3.327, 7.204], [3.601, 10.602, 3.109], [8.407, 9.351, 6.007], [7.722, 1.718, 1.977], [2.903, 5.122, 8.508], [10.056, 10.392, 7.712], [8.007, 5.572, 6.168], [1.011, 10.25, 2.997], [7.541, 5.586, 2.221], [10.109, 5.421, 0.499], [6.495, 9.265, 9.364], [0.572, 2.011, 2.449], [0.436, 7.831, 6.778], [1.109, 9.931, 10.057], [0.425, 4.035, 4.059], [3.205, 2.336, 9.406], [8.518, 7.884, 7.917], [0.443, 5.156, 6.381], [5.533, 3.722, 2.629], [3.093, 4.756, 4.06], [2.383, 3.164, 6.776], [7.5, 7.583, 4.281], [6.326, 10.373, 3.383], [4.334, 8.927, 0.792], [8.738, 2.54, 9.393], [5.965, 7.663, 6.813], [4.562, 7.67, 9.515], [3.94, 4.284, 0.305], [1.771, 4.625, 1.72], [2.674, 6.7, 10.898], [10.805, 6.502, 2.846], [1.663, 0.697, 7.857], [8.911, 10.134, 9.82], [0.878, 10.508, 5.658], [2.36, 0.676, 0.777], [6.993, 3.731, 0.247], [3.342, 2.427, 2.409], [9.442, 3.503, 2.085], [10.231, 8.649, 4.336], [5.813, 5.618, 4.666], [5.654, 6.242, 0.21], [10.457, 7.928, 10.015], [4.258, 1.451, 6.995], [2.134, 7.637, 3.699], [2.249, 7.854, 8.654], [3.458, 10.191, 9.46], [4.971, 3.938, 6.433], [4.806, 8.06, 4.039], [6.212, 10.402, 7.14], [4.395, 6.155, 2.571], [3.445, 9.902, 6.227], [6.51, 8.28, 1.888], [2.249, 1.634, 4.626], [9.761, 8.829, 1.762], [9.338, 0.402, 3.793], [2.62, 6.12, 6.014], [5.339, 4.616, 8.927], [5.8, 2.249, 8.723]], "Ta": [[7.346, 3.549, 2.193], [9.965, 1.357, 8.456], [3.681, 4.195, 2.177], [1.762, 4.254, 5.35], [6.084, 8.044, 10.867], [10.497, 9.337, 6.124], [10.347, 9.581, 0.046], [3.983, 3.343, 7.942], [9.392, 6.401, 10.058], [4.076, 5.74, 10.057], [2.155, 0.911, 2.737], [2.17, 0.803, 9.818], [7.966, 9.728, 8.118], [7.115, 3.614, 9.35], [9.656, 1.473, 2.351], [2.702, 8.621, 10.53], [0.561, 8.416, 2.831], [6.298, 6.631, 3.075], [6.313, 1.401, 7.007], [6.708, 4.118, 5.533], [1.452, 6.457, 7.675], [0.023, 4.776, 2.256], [2.552, 0.578, 6.228]], "Ti": [[7.554, 7.418, 6.219], [4.959, 9.506, 2.8], [3.529, 6.732, 4.285]]}}, "run_times": ["melt and quench on the learned potential PET-MAD-S 1.6 (with VASP's single points, to correct its pressure), 6 runs (97 to 100 atoms): 9,171 to 11,998 s each on 4 vCPUs (AMD EPYC).", "r²SCAN+rVV10 relaxation in VASP, 6 runs (97 to 100 atoms): 1,970 to 5,581 s each on 16 vCPUs (AMD EPYC).", "r²SCAN response to a field in VASP, 4 runs (97 to 100 atoms): 1,741 to 3,343 s each on 16 vCPUs (AMD EPYC).", "r²SCAN response to a field in VASP (again, by damped steps, as the Born charges had missed their sum rule) (97 atoms): 2,294 s on 16 vCPUs (Intel Xeon).", "r²SCAN+rVV10 force constants in VASP, 4 runs (97 to 100 atoms): 883 to 1,769 s each on 16 vCPUs (AMD EPYC, Intel Xeon).", "r²SCAN+rVV10 elastic constants in VASP, with no result: 3,223 s on 16 vCPUs (AMD EPYC).", "HSE06 levels in VASP, 4 runs (97 to 100 atoms): 351 to 550 s each on 16 vCPUs (AMD EPYC).", "r²SCAN optical spectrum in VASP, 4 runs (97 to 100 atoms): 695 to 1,198 s each on 16 vCPUs (AMD EPYC, Intel Xeon).", "r²SCAN+rVV10 elastic constants in VASP, 5 runs (97 to 100 atoms): 1,151 to 2,233 s each on 16 vCPUs (AMD EPYC)."]}